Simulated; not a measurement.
{"formula": "Y7PdS5", "space_group": "Cmcm", "property": "electric field gradients and quadrupole couplings", "method": {"name": "r²SCAN", "program": "dft", "known_error": "In our tests on 74 crystals, 83 quadrupole couplings of various elements lay typically 10% from the measured ones, and within 25% four times in five, though small ones can be far off."}, "notes": ["The gradients are for atoms at rest. Vzz is the tensor's principal value of largest size. A coupling is the size of eQVzz/h, for the isotope's tabulated quadrupole moment Q (Stone, IAEA, INDC(NDS)-0833, 2021). A site's number counts its element's sites in the structure's order."], "caution": "Some of these results are doubtful; see the notes after them.", "values": {"sites": {"Y1": {"Vzz_1e21_V_per_m2": 1.18, "asymmetry": 0.78}, "Y2": {"Vzz_1e21_V_per_m2": 0.89, "asymmetry": 0.27}, "Y3": {"Vzz_1e21_V_per_m2": -2.89, "asymmetry": 0.99}, "Y4": {"Vzz_1e21_V_per_m2": -1.15, "asymmetry": 0.21}, "Pd": {"Vzz_1e21_V_per_m2": null}, "S1": {"Vzz_1e21_V_per_m2": 1.2, "asymmetry": 0.27, "Vzz_axis": "towards a neighbouring Y", "isotope": "33S", "quadrupole_coupling_size_MHz": 2.01, "highest_NQR_line_MHz": 1.02}, "S2": {"Vzz_1e21_V_per_m2": 0.24, "asymmetry": 0.12, "Vzz_axis": "at 49° to its shortest bond (to Y)", "isotope": "33S", "quadrupole_coupling_size_MHz": 0.399, "highest_NQR_line_MHz": 0.2}, "S3": {"Vzz_1e21_V_per_m2": -0.49, "asymmetry": 0.54, "Vzz_axis": "at 42° to its shortest bond (to Y)", "isotope": "33S", "quadrupole_coupling_size_MHz": 0.819, "highest_NQR_line_MHz": 0.429}}}, "structure": {"cell": {"a": 3.863, "b": 12.893, "c": 23.598}, "sites": [["Y", "4c", 0, 0.465, 0.25], ["Y", "8f", 0, 0.09, 0.6103], ["Y", "8f", 0, 0.1905, 0.1774], ["Y", "8f", 0, 0.3623, 0.5367], ["Pd", "4c", 0, 0.8004, 0.25], ["S", "4a", 0, 0, 0], ["S", "8f", 0, 0.2754, 0.0704], ["S", "8f", 0, 0.4505, 0.6408]], "relaxed_in": "r²SCAN", "starting_structure": "a calculated one from the Alexandria database"}, "ground_state": {"method": "r²SCAN", "program": "dft", "energy_above_hull_meV_per_atom": 1, "magnetic_order": "none"}, "notes_on_the_results": {"notes": ["In 10²¹ V/m², Vzz comes out as −11.7 (asymmetry 0.64) at Pd. That isn't given as a value, since it's what is left of large parts that cancel, on which our codes have disagreed.", "At S1, a coarser mesh of k-points changes the gradient by 9%.", "At S2, a coarser mesh of k-points changes the gradient by 23%.", "At S3, a coarser mesh of k-points changes the gradient by 7%.", "By Löwdin's projections, S1's p orbital along the axis of Vzz holds 1.58 electrons, and the two across it 1.58 each on average; S2's p orbital along the axis of Vzz holds 1.57 electrons, and the two across it 1.58 each on average; S3's p orbital along the axis of Vzz holds 1.58 electrons, and the two across it 1.57 each on average. These counts move charge from anions to cations, so they compare only between sites with like neighbours, and to about 0.03 electron. In our tests an imbalance of under 0.2 electron followed the gradient poorly.", "At Y1, Y2, Y3 and Y4, a coarser mesh of k-points may change the gradient by up to a quarter, or by 0.04 × 10²¹ V/m² where it is small.", "Where the asymmetry is near 1, Vzz's sign and axis say little."]}, "run_times": {"this_property": ["r²SCAN single point with electric field gradients, 2 runs (26 atoms): 14 s (96 k-points) and 53 s (216 k-points) on 16 vCPUs.", "r²SCAN single point (26 atoms, 216 k-points): 37 s on 16 vCPUs (AMD EPYC).", "Together these used 28 vCPU-minutes."]}}